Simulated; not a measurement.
{"material": "amorphous Hf₇₅Al₂₅ oxide", "nominal_atomic_percent": {"Al": 8.7, "Hf": 26.09, "O": 65.22}, "how_its_cells_were_made": "The learned potential PET-MAD-S 1.6 cooled 6 melts of about 100 atoms (starting temperature 4100 to 4500 K) at 90 to 99 K/ps, with its pressure corrected to DFT's, to 45% of their starting temperature, and then to 300 K in a few ps. VASP, in r²SCAN+rVV10 without spin, then relaxed each glass's atoms and volume at 0 K. Springs kept the hot anions from pairing. So fast a quench leaves more disorder than a real glass has, and the composition may really crystallise or unmix.", "cell": "Number 4 of 6. One cell's values scatter about the glass's.", "atoms_in_the_cell": {"Al": 8, "Hf": 26, "O": 64}, "structure": {"method": "A learned potential's quench, last relaxed in r²SCAN+rVV10 by our DFT code.", "cubic_cell_side_angstrom": 10.623, "positions_angstrom": {"Al": [[10.06, 8.88, 8.87], [6.56, 0.22, 3.59], [9.34, 3.99, 8.21], [9.1, 2.11, 4.36], [4.54, 6.11, 6.47], [0.85, 9.75, 3.71], [0.52, 5.64, 3.63], [4.07, 2.99, 6.28]], "Hf": [[2.99, 5.61, 1.57], [0.7, 1.7, 7.18], [7.25, 9.02, 0.65], [0.09, 8.02, 1.09], [3.26, 0.27, 5.03], [1.67, 4.78, 6.22], [3.3, 0.37, 8.51], [1.0, 0.59, 0.11], [1.59, 2.66, 3.12], [6.62, 5.4, 1.17], [3.37, 7.67, 4.17], [5.79, 9.38, 6.55], [5.55, 1.53, 0.41], [4.27, 4.08, 9.53], [9.92, 3.29, 1.08], [7.99, 6.91, 6.83], [1.07, 7.74, 6.62], [8.29, 0.73, 9.31], [0.85, 5.71, 9.71], [6.5, 2.13, 7.18], [4.92, 2.94, 3.42], [8.97, 10.22, 6.04], [3.58, 9.41, 1.43], [7.15, 5.07, 4.42], [5.24, 7.49, 9.36], [8.41, 8.01, 3.56]], "O": [[8.34, 3.6, 4.76], [7.27, 0.16, 7.1], [2.48, 4.56, 10.27], [1.33, 9.43, 2.01], [2.81, 6.78, 6.13], [3.75, 4.66, 5.7], [1.46, 1.3, 8.98], [9.88, 9.39, 4.32], [1.27, 2.16, 1.22], [1.79, 8.86, 4.97], [9.68, 1.62, 10.49], [3.57, 9.55, 3.48], [7.27, 0.41, 0.52], [4.44, 9.26, 8.14], [10.17, 4.21, 9.8], [0.06, 3.62, 7.16], [3.95, 7.4, 2.2], [10.1, 1.3, 5.6], [10.01, 2.31, 2.9], [6.84, 9.33, 2.74], [2.24, 6.14, 3.43], [0.97, 3.98, 4.48], [6.29, 5.73, 6.09], [4.53, 1.11, 6.9], [8.25, 9.32, 9.46], [5.74, 2.93, 5.3], [5.7, 4.69, 2.97], [6.51, 7.85, 7.84], [1.15, 8.76, 8.25], [0.38, 6.21, 5.38], [5.17, 8.98, 0.19], [4.41, 5.98, 8.28], [4.17, 0.66, 1.58], [3.28, 3.67, 2.39], [5.35, 10.56, 4.87], [5.12, 3.49, 7.76], [8.53, 5.46, 7.92], [6.34, 1.37, 9.1], [8.2, 4.23, 1.22], [4.88, 7.81, 5.52], [1.75, 6.87, 0.59], [10.25, 7.01, 2.86], [1.56, 0.72, 3.89], [1.19, 5.99, 7.85], [7.52, 8.77, 5.46], [7.96, 0.76, 4.51], [10.14, 7.22, 9.91], [9.85, 0.15, 7.91], [8.31, 2.57, 8.02], [2.42, 2.94, 6.99], [8.89, 8.59, 1.63], [5.68, 3.54, 0.33], [3.37, 2.21, 4.58], [9.55, 8.29, 7.1], [6.2, 1.7, 2.61], [7.3, 6.49, 2.74], [0.65, 4.61, 2.0], [6.89, 7.03, 10.53], [3.96, 1.96, 9.7], [2.7, 10.09, 10.32], [4.67, 5.8, 0.23], [10.5, 9.64, 10.46], [2.15, 0.28, 6.71], [8.51, 6.45, 4.93]]}}, "density": {"method": "The volume that VASP's r²SCAN+rVV10 gave after the learned potential's quench.", "known_error": "It was 4% from the measured density (root mean square) in 45 oxide glasses and dense films.", "g_per_cm3": 8.15}, "thermal_conductivity": {"method": "Calculated by the harmonic theory of Allen and Feldman, in r²SCAN+rVV10 without spin, by our plane-wave PAW DFT code. That relaxed the cell's atoms again at its volume, to 0.003 eV/Å, and found its force constants by perturbation theory, at 500 eV and Γ. They were interpolated to 4×4×4 wavevectors, with the long-ranged forces of the Born charges. A mode's diffusivity sums its couplings to the others by the heat flux, and we gave that sum's delta function a Gaussian's standard deviation of 1.2 meV, which is four spacings of the lower half of the modes. The modes have Bose–Einstein statistics, and the structure is frozen at every temperature. Anharmonicity, the long free paths of sound waves, any electrons' heat and a film's interfaces are left out.", "known_error": "It usually reads low, and it failed its check on films. For about 55 bulk oxide glasses at room temperature, it gave a median 0.8 of the measured value, and 0.65 to 1.1 for eight in ten. About a quarter of those were measured as diffusivities, which we multiplied by our own heat capacities. For 19 oxide and nitride films the median was 0.8 too, but that range was 0.5 to 1.6, and it predicted the changes between one laboratory's films no better than assuming none. In–Zn and In–Ga–Zn oxides read 0.45 to 0.75, and no oxide of Hf or Zr could be checked. Other temperatures are nearly unchecked, and the cold values can be much lower still, as Si₃N₄'s was at 100 K.", "at_300_k_w_per_m_k": 0.766, "along_x_y_and_z_at_300_k_w_per_m_k": [0.74, 0.772, 0.785], "by_temperature_w_per_m_k": {"100 K": 0.359, "150 K": 0.504, "200 K": 0.618, "250 K": 0.703, "300 K": 0.766, "400 K": 0.845, "500 K": 0.89, "600 K": 0.917}}, "dielectric_response": {"method": "Perturbation theory in r²SCAN+rVV10 by our DFT code, on a shifted 2×2×2 mesh, with the ions' part from the harmonic modes at Γ. One soft mode can dominate that part in a cell.", "known_error": "These weren't themselves checked against measurements. In 356 oxide cells both constants were a median 2% above those of a method in VASP, whose static constant erred by about 25% against measured oxides. That one was 1.6 to 1.8 times too high for five of nine films with much La or Zr, and only 0.4 to 0.6 of the four highest measured constants, those of Nb₂O₅, SrTa₂O₆, LaLuO₃ and a bismuth borate.", "electronic_dielectric_constant": 4.0, "static_dielectric_constant": 14.9, "mean_born_charges_e": {"Al": 3.06, "Hf": 4.84, "O": -2.35}}, "run_times": ["r²SCAN+rVV10 relaxation, perturbation theory with a field and Allen–Feldman sums in our DFT code (98 atoms): 794 s on 16 vCPUs (AMD EPYC)."]}